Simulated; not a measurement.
{"formula": "Pr2CuO4", "space_group": "I4/mmm", "property": "infrared spectrum", "method": {"name": "r²SCAN, from the harmonic vibrations at Γ and the Born charges, with those charges from Berry phases, and with the electronic permittivity in HSE06", "program": "our DFT code", "known_error": "In our tests of r²SCAN on 200 measured infrared and Raman lines of 41 crystals, half of the frequencies were within 1.6% and nine in ten within 7%, soft ones worst, but no intensity was compared with a measurement; none of those tests used our PAW files with 4f in the core or was on a magnet."}, "notes": ["Only a few kinds of bond are examined in naming a mode's motion, so it may also stretch others.", "The magnetic order has less symmetry than the atoms, and the modes are averaged over its domains, so any splitting that it causes is left out.", "The lines are at their harmonic, transverse frequencies. Stability away from Γ wasn't calculated. Intensities are areas, averaged over directions and for a mole of the formula as it's written. A relative one has the largest as 100, and is null where symmetry forbids the line. Brackets give the direction of the field that is absorbed. Only the main shares of the kinetic energy are given.", "The remaining notes are on the crystal's structure and ground state.", "Pr is calculated as trivalent, with its 4f electrons held in the core, so their moment and levels are left out. Its PAW file is pslibrary's, regenerated with an added f projector that was set by agreement with VASP.", "Pr's filled 4f level can really lie above the anions' bands, and narrow the gap greatly.", "r²SCAN can choose the wrong magnetic order, or give one to a crystal that really has none."], "caution": "The crystal's structure or ground state is in some doubt; see the notes after the results.", "structure": {"cell": {"a": 3.975, "c": 12.43}, "sites": [["Pr", "4e", 0, 0, 0.3514], ["Cu", "2a", 0, 0, 0], ["O", "4c", 0, 0.5, 0], ["O", "4d", 0, 0.5, 0.25]], "relaxed_in": "r²SCAN", "starting_structure": "a measured one from the Crystallography Open Database"}, "values": {"infrared_active_lines": 7, "strongest_line_cm-1": null}, "measured": ["The measured highest zone-centre phonon that isn't an LO mode is 505 cm⁻¹, an A2u mode, at room temperature, on a single crystal (quoted by Homes et al., arXiv:cond-mat/0105445, 2001).", "A measured frequency includes anharmonicity, which a harmonic one leaves out, and a mode that the measurement doesn't see can lie higher."], "ground_state": {"method": "r²SCAN", "program": "our DFT code", "energy_above_hull_meV_per_atom": 0, "magnetic_order_without_4f_moments": "antiferromagnetic"}, "notes_on_the_results": {"notes": ["In our tests HSE06's electronic permittivity was 5% below the measured one in MnO, and 7 to 25% below PBEsol+U's in four oxides. In r²SCAN the gap is only 0.24 eV, under the 0.3 eV that we ask of an infrared spectrum. So the spectrum's numbers are only as calculated, and none but the number of lines counts as a value.", "By symmetry, the optical modes are A1g + B1g + 2Eg, seen in Raman spectra alone; 3A2u + 4Eu, seen in infrared spectra alone; and B2u, seen in neither.", "The Born charges, as means over directions and each element's atoms, are 4.02 for Pr, 2.07 for Cu and −2.53 for O. A line's dipole needn't follow from the mean Born charges, since their principal values run from 0.51 to 2.85 for Cu and from −3.29 to −1.89 for O.", "The remaining notes are on the crystal's structure and ground state.", "Without a U, the gap in r²SCAN of a compound with moments on an open d shell can be several times too narrow."]}, "run_times": {"this_property": ["Our DFT code, r²SCAN finite-difference Γ-point phonons with their ground state (14 atoms, 200 k-points, spin-polarised): 17 min on 16 vCPUs (Intel Xeon).", "Our DFT code, r²SCAN single point with Berry-phase polarisation, 10 runs (14 atoms, 7×7×7 k-mesh, spin-polarised): 16 s to 1.9 min each on 16 vCPUs, summing to 8.2 min.", "Our DFT code, HSE06 single point (14 atoms, 48 k-points, spin-polarised): 4.6 min on 16 vCPUs (Intel Xeon).", "Our DFT code, HSE06 DFPT permittivity and Born charges with their ground state (14 atoms, 48 k-points, spin-polarised): 16 min on 32 vCPUs (Intel Xeon).", "Together these used 16 vCPU-hours."]}}